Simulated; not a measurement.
{"formula": "LiAlSe2", "space_group": "Pna2_1", "property": "Seebeck coefficient against doping and temperature", "of": {"carriers": "electrons"}, "method": {"name": "Boltzmann equation at a constant relaxation time, on HSE06's bands with spin–orbit coupling, as our own script fitted them to its levels and r²SCAN's", "program": "The DFT code and BoltzTraP2 26.3.1", "known_error": "In our only tests with gaps over 1 eV in r²SCAN, on three oxides and TiCoSb, whose gaps reach 2.2 eV, it fell short of all 14 measured coefficients, typically by a third. Our checks add no k-points between the lines that a note describes, so a value can occasionally be off by several times what they show, above all where many bands cross near an edge, as in a supercell."}, "notes": ["Each mass is that of one parabolic band with as many electrons and the same conductivity or Seebeck coefficient.", "The values without an axis are for grains of all orientations side by side.", "While one sign of carrier conducts, the coefficient depends on how the relaxation time changes with energy, and not on its length. The second set of values has scattering in proportion to the density of states, which in doped crystals missed measurements by more, nearly always falling short, and sometimes had the wrong sign.", "Doping only moves the Fermi level in the static crystal's bands, which is crude at 10²¹ per cm³. Phonon drag and polarons are left out, and whether the crystal can be so doped or so heated isn't calculated.", "The remaining notes are on the crystal's structure and ground state.", "The gap in r²SCAN is typically 20 to 30% too narrow, by our tests."], "structure": {"cell": {"a": 6.855, "b": 8.284, "c": 6.563}, "sites": [["Li", "4a", 0.0865, 0.1221, 0], ["Al", "4a", 0.0733, 0.626, 0.0037], ["Se", "4a", 0.0644, 0.616, 0.3692], ["Se", "4a", 0.0943, 0.1369, 0.39]], "relaxed_in": "r²SCAN", "starting_structure": "a measured one from the Crystallography Open Database"}, "values": {"net_doping_per_cm3": [1e+18, 1e+19, 1e+20, 1e+21], "seebeck_coefficient_microvolt_per_K": {"300 K": [-326, -149, -112, -54], "600 K": [-499, -316, -202, -94], "900 K": [-634, -440, -271, -126]}, "seebeck_coefficient_with_scattering_by_density_of_states_microvolt_per_K": {"300 K": [-276, null, 23, -15], "600 K": [-380, -190, -36, 9], "900 K": [-471, -275, -98, 6]}, "seebeck_coefficient_by_axis_microvolt_per_K": {"a": {"300 K": [-323, -145, -64, -71], "600 K": [-461, -275, -154, -112], "900 K": [-595, -402, -242, -140]}, "b": {"300 K": [-326, -148, -106, -63], "600 K": [-497, -314, -203, -109], "900 K": [-641, -448, -281, -143]}, "c": {"300 K": [-329, -153, -142, null], "600 K": [-524, -342, -224, null], "900 K": [-647, -452, -276, null]}}, "conductivity_over_relaxation_time_1e18_per_ohm_m_s": {"300 K": [0.1, 0.97, 6.8, 44], "600 K": [0.076, 0.73, 5.8, 39], "900 K": [0.053, 0.52, 4.7, 34]}, "conductivity_over_relaxation_time_by_axis_1e18_per_ohm_m_s": {"a": {"300 K": [0.093, 0.88, 5.0, 17], "600 K": [0.061, 0.57, 3.7, 18], "900 K": [0.035, 0.34, 2.8, 17]}, "b": {"300 K": [0.098, 0.94, 6.4, 40], "600 K": [0.073, 0.7, 5.4, 38], "900 K": [0.051, 0.5, 4.5, 35]}, "c": {"300 K": [0.11, 1.1, 9.0, 75], "600 K": [0.095, 0.92, 8.2, 62], "900 K": [0.073, 0.72, 6.7, null]}}, "fermi_level_above_the_conduction_band_bottom_eV": {"300 K": [-0.03, 0.05, 0.19, 0.34], "600 K": [-0.14, -0.01, 0.13, 0.32], "900 K": [-0.31, -0.13, 0.06, 0.29]}, "conductivity_mass_in_electron_masses": {"300 K": [0.28, 0.29, 0.41, 0.64], "600 K": [0.37, 0.39, 0.49, 0.72], "900 K": [0.53, 0.54, 0.6, 0.82]}, "seebeck_mass_in_electron_masses": {"300 K": [0.27, 0.28, 0.89, 1.8], "600 K": [0.52, 0.58, 1.1, 1.7], "900 K": [0.99, 1.0, 1.2, 1.6]}, "highest_power_factor_over_relaxation_time_1e10_W_per_m_K2_s": {"300 K": 20, "600 K": 41, "900 K": 58}, "doping_at_that_power_factor_per_cm3": {"300 K": 4e+20, "600 K": 5e+20, "900 K": 6e+20}, "seebeck_coefficient_at_that_power_factor_microvolt_per_K": {"300 K": -96, "600 K": -134, "900 K": -156}, "with_a_coefficient_of_at_least_100_microvolt_per_K": {"highest_power_factor_over_relaxation_time_1e10_W_per_m_K2_s": {"300 K": 19}, "doping_at_that_power_factor_per_cm3": {"300 K": 4e+20}, "seebeck_coefficient_at_that_power_factor_microvolt_per_K": {"300 K": -100}}, "gap_of_these_bands_eV": 4.06}, "ground_state": {"method": "r²SCAN", "program": "dft", "energy_above_hull_meV_per_atom": 0, "magnetic_order": "none"}, "notes_on_the_results": {"notes": ["The bands are r²SCAN's, corrected by a fit to HSE06's own levels at 36 k-points. Near the edges the fit misses a point that is left out of it by about 2 meV, on average.", "The bands have a gap of 4.06 eV, against a gap of 3.71 eV in r²SCAN with spin–orbit coupling.", "Within 0.3 eV of their bottom, the conduction bands have minima at Γ (one valley), at a point near k = (0.38, 0.06, 0.35) (2 valleys, in one spin–orbit branch, 0.22 eV higher), at a point near k = (0, 0, 0.35) (2 valleys, in one spin–orbit branch, 0.22 eV higher) and at a point near k = (0.5, 0, 0.35) (2 valleys, 0.28 eV higher). Here k is in the reciprocal axes of the conventional cell. Valleys with a barrier of under 15 meV between them count as one. Where the coupling parts the spins, a valley that is named for a point may lie beside it. Where two bands cross, the interpolation can make the crossing look like a valley.", "The sums count the calculated bands' states within 1.2 eV of the band edges, with BoltzTraP2's limit on the Fermi function's argument (fd._FD_XMAX) set to 60. For the second set, our script finds the mean squared velocity at each energy in bins of 0.005 meV, on up to eight randomly shifted k-meshes.", "BoltzTraP2 interpolated the bands from 391 k-points that symmetry leaves distinct, and misses further points near the edges by about 2 meV. The crystal's lattice planes lie up to 8.3 Å apart, so each k-point near a band edge was put on a line of 12 across the zone, at right angles to those planes. As a check, the sums were repeated with lines of half as many, and with a Fourier series that is smoother from one line to the next, each time with other random shifts. That changes the given tables of Seebeck coefficients and conductivities by 5% or less, with a coefficient's size taken as at least 86 μV/K and at most 500. Any that it changes by over 5%, or doesn't give, is null, as is an axis's coefficient wherever its conductivity is. So is any mass or power factor that rests on one, or itself changes by over 10%, or whose best doping isn't settled.", "The highest power factor is sought among the dopings of 10¹⁷ to 10²¹ per cm³ that give the coefficient the carriers' own sign, and leave the Fermi level within 0.5 eV of the gap. At 300 K its coefficient is under 100 μV/K in size, so the carriers' own conduction of heat would leave a poor thermoelectric."]}, "run_times": {"this_property": ["r²SCAN+SOC single point with band energies, 6 runs (16 atoms, 36 k-points): from 16 s (bands at 6 k-points) to 2.5 min (bands at 84 k-points) on 16 vCPUs (AMD EPYC), summing to 5.3 min.", "Gaussian-process model of a hybrid's correction to the bands, 3 runs: 2 s each on 4 vCPUs (AMD EPYC), summing to 6 s.", "HSE06+SOC single point with band energies, 3 runs (16 atoms, 12 k-points, light settings): from 95 s (bands at 9 k-points) to 5.0 min (bands at 12 k-points) on 32 vCPUs (AMD EPYC), summing to 8.2 min.", "r²SCAN+SOC single point with band energies, 3 runs (16 atoms, 36 k-points, bands at 89 k-points): 88 s to 3.0 min each on 16 vCPUs (Intel Xeon), summing to 6.1 min.", "BoltzTraP2, band interpolation and Boltzmann transport, 3 runs (16 atoms, 26 bands): from 54 s (391 irreducible k-points) to 65 s (257 irreducible k-points) on 4 vCPUs (AMD EPYC), summing to 3.0 min.", "BoltzTraP2, band interpolation and search for valleys (16 atoms, 26 bands, 130 irreducible k-points): 6 s on 4 vCPUs (AMD EPYC).", "Together these used 7.6 vCPU-hours."]}}